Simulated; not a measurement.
{"formula": "SrSeO4", "space_group": "P2_1/c", "property": "point defect", "of": {"defect": "Sr vacancy"}, "method": {"name": "r²SCAN supercell at one k-point, searched from several starting structures in PBEsol, corrected for its size, and set against HSE06's band edges", "program": "VASP 6.6.1, with our DFT code for the band edges and the permittivity, and pydefect 0.10.1 for the correction"}, "notes": ["Charges from +4 to −2 were calculated, in a supercell of 72 atoms whose images lie 10.1 Å apart. There, at one mean-value k-point, away from Γ, VASP relaxed 79 defect structures with PBEsol, and then, with r²SCAN, the best at each charge that the defect held. A relaxation stops, often at its first step in the second functional, once it is predicted to gain under 4 meV more in the first or 8 meV in the second, and that gain is counted. One that runs out of steps may have up to 50 meV left. The size correction (after Kumagai and Oba) uses a static permittivity of 7.4 to 9.6 by axis.", "Only the nearest neighbours are listed, so longer bonds may be left out.", "The remaining notes are on the crystal's structure and ground state.", "The gap in r²SCAN is typically 20 to 30% too narrow, by our tests."], "caution": "Some of these results are doubtful; see the notes after them.", "values": {"stable_charges": null, "transition_levels": null, "formation_energy_with_fermi_level_at_valence_band_top_eV": null, "formation_energy_with_fermi_level_in_mid_gap_eV": null}, "structure": {"cell": {"a": 6.871, "b": 7.355, "c": 8.665, "beta": 127.03}, "sites": [["Sr", "4e", 0.1787, 0.1567, 0.2795], ["Se", "4e", 0.3085, 0.665, 0.1935], ["O", "4e", 0.1165, 0.6621, 0.6148], ["O", "4e", 0.1913, 0.5047, 0.2469], ["O", "4e", 0.3287, 0.6099, 0.0194], ["O", "4e", 0.4108, 0.2152, 0.1241]], "relaxed_in": "r²SCAN", "starting_structure": "a measured one from the Crystallography Open Database"}, "ground_state": {"method": "r²SCAN", "program": "our DFT code", "energy_above_hull_meV_per_atom": 0, "magnetic_order": "none"}, "notes_on_the_results": {"notes": ["The band edges are HSE06's, by our DFT code, 6.0 eV apart. Aligned by the mean electrostatic potential, HSE06's valence-band top lies 0.84 eV below r²SCAN's, and its conduction-band bottom 0.48 eV above r²SCAN's, whose gap is 4.65 eV with the supercell's settings. Unless it is said below, a deep level stays put while those edges move, so its depth changes by that edge's shift.", "The defect's levels aren't settled, since at a charge of +4 the whole cell rearranged. Started from the same rearrangement, the perfect supercell gains nothing that matters in PBEsol, so the rearrangement is the defect's own, and reaches too far for this cell.", "The study goes on without counting those runs of the defect, so none of the numbers below is settled. As the Fermi level rises through the gap, the defect's charge goes from +2 to 0, then −1, then −2. (+2/0) isn't settled: at a charge of +1, its electron might trap itself in so polar a crystal, and no distortion that would trap it was calculated. Whatever that state's energy, the charges +2 and 0 cross 1.07 eV above the valence-band top and 4.90 eV below the conduction-band bottom. The charge of 0 may not be stable at all, since the state at a charge of +1 may lie lower. (0/−1) isn't settled: it comes out 1.27 eV above the valence-band top and 4.70 eV below the conduction-band bottom, but would move towards the trapped hole's level by as much as that one is too deep. The crossing (0/−2) doesn't depend on that, and lies 1.72 eV above the valence-band top. (−1/−2) lies 2.18 eV above the valence-band top and 3.79 eV below the conduction-band bottom: its hole traps itself on a pair of O that were 2.64 Å apart. That comes from the closed shell's own orbital, counted from the band edge, which avoids the self-interaction that spreads such a carrier. This level moves with that edge, so HSE06's shift is no part of its depth.", "At a charge of −2, its 9 nearest O (at first 2.57 to 2.99 Å away) move by 0.1 to 0.3 Å outwards. At a charge of 0, one O atom nearby moves 1.6 Å, and then has 1 O at 1.46 Å, while one other O atom moves 1.3 Å towards the site. At a charge of +2, one O atom nearby moves 2.9 Å towards the site, and then has 1 Se at 1.61 Å, while one other O atom moves 2.7 Å, and 3 atoms have between them formed 2 O–O bonds of 1.44 Å. At a charge of −1 the defect has the trapped hole. It is shared by two O, which close from 2.64 to 2.33 Å and hold 62% and 31% of its orbital.", "Formation energy, not settled: 2.52 eV with the Fermi level in mid-gap (2.90 eV at the valence-band top and −3.44 eV at the conduction-band bottom), with a chemical potential, counted from the element at 0 K, of −6.99 eV for Sr, in equilibrium with solid SrSeO₃ from the Materials Project and solid SrSe₂O₅ from the Materials Project. By these energies the crystal can't form from O₂ at 1000 K and 1 bar (−1.10 eV for O), so the growth that needs the least of that gas is taken, whether or not it is the best. Under the conditions that favour it least, it costs 1.84 eV more. Where the energy is below zero, the defect would form until it had moved the Fermi level.", "At a charge of −1 the defect can capture an electron from the conduction-band bottom, which frees 3.79 eV. Its luminescence isn't settled, since its levels aren't, so these numbers are only for information. The atoms then move, by 4.3 amu^½ Å in mass-weighted distance, and give 1.59 eV to phonons, so the emission peaks at 2.19 eV. Of that relaxation, 0.40 eV is the correction for the cell's size, mostly for the ions' polarisation beyond it. The motion and its forces are only those within the cell. By the forces that set off that motion, the phonons' mean energy is 57 meV, and so the Huang–Rhys factor is 28. That makes the band 0.71 eV wide at half its height in the cold, and 0.79 eV at 300 K. The two states' parabolas cross 0.76 eV up, which is the classical barrier to capture without light. Any error in HSE06's gap passes into these energies.", "At a charge of +4, +2 and 0 at least one starting structure didn't settle, or rearranged the whole cell, and is left out. At a charge of 0 or above, the vacancy's holes can bond the anions around it in many ways. So further starting structures brought those anions together, or moved one towards the empty site. The most promising new structures, if any, were also relaxed in r²SCAN, and count where it finds them clearly lower. A still lower one isn't ruled out.", "These further numbers aren't settled. Another state at a charge of +4 isn't counted, since the whole cell rearranged. A state at a charge of +1 isn't counted, since this method can't put a further, loosely held hole on the same footing as the trapped first one. If they are counted, then by r²SCAN's own states, at +4, +3, +2, +1, 0, −1 and −2, without the trapped one, (+4/+2) lies 0.33 eV above the valence-band top, and the metastable (+2/+1) lies 2.11 eV above the valence-band top. A carrier in a wide orbital is counted from its band edge there, and moves with it from r²SCAN to HSE06. The energy of so spread a hole depends on the cell. At its one k-point, the perfect crystal's highest filled level lies 0.01 eV below the valence-band top."], "on_the_method": {"known_error": "This sort of defect wasn't checked systematically, but donors' levels deeper than 0.1 eV were 0.4 eV from measured ones on average, and anion vacancies' 0.6 eV; formation energies were 0.5 eV off for Schottky and Frenkel pairs, nearly all in halides, and a like calculation of neutral oxygen vacancies was 0.8 eV off."}}, "run_times": {"this_property": ["Our DFT code, r²SCAN single point (24 atoms, 36 k-points): 11 s on 4 vCPUs (AMD EPYC).", "Our DFT code, HSE06 single point with band energies (24 atoms, 20 k-points, bands at 1 k-point): 1.7 min on 16 vCPUs (Intel Xeon).", "Our DFT code, r²SCAN single point with band energies (24 atoms, 60 k-points, bands at 4 k-points): 24 s on 4 vCPUs (Intel Xeon Platinum 8488C).", "Our DFT code, r²SCAN DFPT Γ-point phonons, permittivity and Born charges with their ground state (24 atoms, 36 k-points, further k-points of its own for the field's response): 53 s on 16 vCPUs (AMD EPYC).", "pydefect, finite-size charge corrections, 73 runs: 1 to 5 s each on 4 vCPUs (AMD EPYC), summing to 3.1 min.", "Its runs, timed or not, include those on the perfect crystal, and any on an element, but not those behind its hull of competing phases."]}}